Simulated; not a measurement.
{"fragment": "CH2NH", "formula": "CH3N", "face": "Al₃Ti(110)", "about": "Part of a network of reactions for the thermal atomic layer deposition of Al3Ti on itself. The slab was cut from the crystal at rev-vdW-DF2's lattice (a = 3.833, c = 8.610 Å), and is 8.1 Å thick, with its lowest 57% of atoms held and Al outermost. In rev-vdW-DF2 it had the lowest surface energy of 23 endings of 9 low-index faces that aren't polar, each in its smallest cell, at chemical potentials midway between those of the film's equilibria with its two neighbouring solids. In rev-vdW-DF2's tests of this slab with Cl, CO and an adatom, a finer k-mesh than the energies' moved an energy of adsorption by up to 0.03 eV (1.9%), a wider cell (where the site was the same) by 0.007 eV (0.5%), and more held layers by 0.07 eV (4.5%), where the percentages are of those energies' mean size.", "method": "Plane-wave PAW DFT. rev-vdW-DF2 made the structures and vibrations, from starts that learned potentials proposed, and r²SCAN+rVV10, optB88-vdW and RPBE are single points on those structures. optB88-vdW is close kin to rev-vdW-DF2, so their agreement shows little, and RPBE has no dispersion, so it binds large fragments too weakly. A star marks what is adsorbed. Each fragment is alone in its cell on a clean face, where a film that grows is crowded and rough. Energies are electronic, with no zero-point energy unless they say so. The slab is Al66Ti18, with its lowest 48 atoms held, in a cell of 1.40 nm² by 25 Å, with a dipole correction. Its k-mesh is 2×2 shifted for structures and 3×3 shifted for energies, which are extrapolated from a Gaussian smearing of 0.2 eV. Each energy had a search for lower electronic states. rev-vdW-DF2's also tested for a magnet, and the other methods have spin only where it found one. Free molecules and solids were relaxed in rev-vdW-DF2 too, in cells and meshes of their own, and each method has one cutoff for them and the slab. Atoms count as bonded within 1.22 times the sum of their covalent radii plus 0.1 Å, and hollows of different stacking aren't told apart. Wavenumbers are with the slab held still, so by the reduced mass the stretch of a bond to one of its atoms is too low, by up to about half where that atom is much the lighter.", "search": "The learned potential PET-MAD relaxed 40 starts, which were made by docking it at random sites. It then tried 16 changes to the lowest. Another learned potential relaxed 96 more starts. DFT relaxed 2 of the proposed structures.", "known_errors": ["Against 9 binding energies of H, O and small molecules on Ru, Rh and Ir, derived from measurements, the mean absolute error was 0.33 eV (29% of the mean size) in rev-vdW-DF2, 0.49 (43%) in r²SCAN+rVV10, 0.33 (29%) in optB88-vdW and 0.29 (25%) in RPBE. In rev-vdW-DF2, all of them were too strong. RPBE's error is mostly that of NH₃ and two alkanes, which it binds too weakly or not at all. In rev-vdW-DF2, 7 differences between them of over 0.2 eV (0.61 on average) were 25% off, and 100% had the right sign. So rev-vdW-DF2 missed our pass mark (0.2 eV and 25%, with differences under 50% off and 85% right in sign). Trends between faces are barely tested. No measured case had a halogen, a precursor or a large ligand, or was on Mo or a compound.", "A random 75 early fragments were searched again, about three times as hard and from another seed. In rev-vdW-DF2 that found a state over 0.1 eV lower (3% of a mean formation energy) in 6 of them, by at most 0.8 eV. The larger ones among them had had about 50 to 65 starts on PET-MAD, where later ones have 112."], "adsorption_energy_eV": {"reaction": "CH2NH(g) → CH2NH*", "rev-vdW-DF2": -1.59, "r²SCAN+rVV10": -1.67, "optB88-vdW": -1.64, "RPBE": -0.81, "range": "0.86 eV, 60% of their mean size (0.08 eV without RPBE)", "signs": "agree"}, "formation_energy_eV": {"reaction": "CH4(g) + NH3(g) → CH2NH* + 2 H2(g)", "rev-vdW-DF2": 0.82, "r²SCAN+rVV10": 1.01, "optB88-vdW": 0.71, "RPBE": 1.64, "range": "0.93 eV, 89% of their mean size (0.30 eV without RPBE)", "signs": "agree"}, "desorption": {"about": "Whole, by detailed balance with an ideal gas, assuming that every collision sticks with no barrier, on 15 sites a nm². It may react sooner. The adsorbate's atoms vibrate harmonically on a rigid slab, with imaginary modes and those under 50 cm⁻¹ raised to that, which understates the entropy of what is loosely bound.", "°C": [200, 300, 400], "rev-vdW-DF2_zero_point_change_on_adsorbing_eV": 0.07, "free_energy_of_adsorption_at_10_Pa_eV": {"rev-vdW-DF2": [-0.24, 0.03, 0.3], "r²SCAN+rVV10": [-0.33, -0.06, 0.21], "optB88-vdW": [-0.3, -0.03, 0.24], "RPBE": [0.53, 0.8, 1.07]}, "log10_rate_constant_per_s": {"rev-vdW-DF2": [1.6, 4.4, 6.3], "r²SCAN+rVV10": [0.7, 3.6, 5.7], "optB88-vdW": [1.0, 3.9, 5.9], "RPBE": [9.8, 11.2, 12.1], "range": [9.1, 7.6, 6.4], "range_without_RPBE": [0.9, 0.8, 0.6]}}, "in_rev-vdW-DF2": {"bonded": "C to 1 Al; N to 1 Al and 1 Ti", "bonds_to_the_slab_Å": {"C1–Al(s)": [1.99], "N4–Al(s)": [1.88], "N4–Ti(s)": [2.29]}, "own_bonds_Å": {"C1–H2": 1.11, "C1–H3": 1.1, "C1–N4": 1.49, "N4–H5": 1.03}, "bader_charge_e": "not given, as its basins were doubtful", "work_function_eV": {"clean": 4.3, "with_it": 4.17}, "d_band_centre_of_the_bonded_atoms_when_clean_eV": 1.23, "largest_move_of_a_slab_atom_Å": 0.42, "wavenumbers_cm-1": "161 227 288 471 509 620 733 961 1056 1138 1247 1414 2886 2930 3307", "poses_and_their_eV_above_it_on_the_structures_mesh": [["C to 1 Al; N to 1 Al and 1 Ti", 0.0], ["C to 1 Ti; N to 2 Al", 0.21]], "structure_Å": "C1 0.00 0.00 1.70; H2 -0.64 0.82 2.07; H3 0.32 -0.61 2.56; N4 1.15 0.54 0.93; H5 1.71 1.21 1.47; Al(s) -0.94 -0.94 0.21; Ti(s) 0.72 1.46 -1.13; Al(s) 2.16 -0.77 0.03"}, "run_times": ["a search for a fragment's poses with the learned potential PET-MAD (89 atoms): 241 s on 16 vCPUs (Intel Xeon).", "relaxations with a learned potential, and not DFT (89 atoms): 16 s on one shared H100.", "rev-vdW-DF2 relaxation of a slab, 3 runs (84 to 89 atoms): 22 to 119 s each on 16 vCPUs (AMD EPYC, Intel Xeon).", "rev-vdW-DF2 single point on a slab, with a search for lower electronic states, 3 runs (84 to 89 atoms): 16 to 228 s each on 16 vCPUs (AMD EPYC).", "r²SCAN+rVV10 single point on a slab, with a search for lower electronic states, 2 runs (84 to 89 atoms): 87 to 336 s each on 16 vCPUs (AMD EPYC, Intel Xeon).", "optB88-vdW single point on a slab, with a search for lower electronic states, 2 runs (84 to 89 atoms): 23 to 36 s each on 16 vCPUs (AMD EPYC).", "RPBE single point on a slab, with a search for lower electronic states, 2 runs (84 to 89 atoms): 21 to 27 s each on 16 vCPUs (AMD EPYC).", "rev-vdW-DF2 force constants of an adsorbate by finite differences in the DFT code (89 atoms): 416 s on 16 vCPUs (AMD EPYC)."]}